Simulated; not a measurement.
{"reaction": "ScCl3(AsH3) → ScCl3 + AsH3", "what": "Loss of AsH3 from (arsine)trichloroscandium as a neutral molecule, in the gas", "ligands": {"AsH3": "arsine"}, "about": "Each species is calculated as one uncharged molecule in vacuum, in its lowest form found, whatever its form in a real solid, liquid or vapour. Molecules are chosen to fill series, and some have never been made.", "series": ["Loss of AsH3 from MCl3(AsH3) as a neutral molecule, in the gas", "Loss of L from ScCl3L as a neutral molecule, in the gas"], "method": {"program": "The DFT code, in Gaussian basis sets, with all electrons and scalar relativity (X2C).", "structures": "Shapes, conformers and spins were searched with the learned potential OrbMol-v2. The lowest few of each spin were then relaxed in PBE0-D3(BJ), which also gave the harmonic vibrations. That used x2c-TZVPPall on C and H, and the energies' basis on other atoms.", "energies": "Single points on those structures, each with a search for lower electronic states, in x2c-TZVPPall (quadruple zeta from K on) with added diffuse functions, and with no counterpoise correction. Open shells are unrestricted, and so is a singlet where that lowers it. Each species has the spin that is lowest in ωB97M-V, which is the main method. ωB97M(2) is a double hybrid.", "CCSD(T)": "On restricted Hartree–Fock orbitals, in x2c-TZVPPall, plus MP2's change on going to x2c-QZVPPall with added diffuse functions. Hf to Hg instead have cc-pwCVTZ-PP and cc-pwCVQZ-PP, with core potentials. The valence is correlated, with any shells just under it, and the rest is frozen. It isn't extrapolated to a complete basis.", "thermal_terms": "An ideal gas at 1 bar, of rigid rotors with PBE0-D3(BJ)'s unscaled harmonic vibrations. The entropy of modes under about 100 cm⁻¹ is damped by Grimme's formula. Only one conformer counts, so entropies and free energies of floppy molecules are rough. All the methods share these terms, and the spin–orbit shift.", "charges_and_bond_orders": "Intrinsic charges and spin populations come from the DFT code's own form of intrinsic atomic orbitals, and bond orders are Wiberg–Mayer indices in similar orbitals.", "spin_orbit_coupling": "Only degenerate radicals' first-order lowering is counted, from their PBE0 orbitals, or for a free atom from the DFT code's built-in PBE atom."}, "check_against_measurements": "This reaction counts as unchecked, as the check had too few cases like it. On 25 measured binding enthalpies of neutral ligands (mostly CO on transition metals, and amines and ethers on group 13), ωB97M-V is off by a mean of 13 kJ/mol (12%), and misses the marks that were set beforehand.", "check_of_the_search": "Of 139 random reactions that were searched again, with 2.5 times the effort and other random starts, 0 of 263 species and 2 of 32 saddles came out over 4 kJ/mol lower. The largest fall in a barrier was 41 kJ/mol (13%). The reaction enthalpies moved by a mean of 0.1 kJ/mol (0.04%). That leaves out 1 whose repeat hadn't ended.", "products_less_reactants": {"enthalpy_at_298_K_kJ_per_mol": {"ωB97M-V": 73.6, "PBE0-D3(BJ)": 78.5, "r²SCAN-D4": 74.2, "ωB97M(2)": 80.9, "CCSD(T)": 80.9}, "agreement": "The 5 values agree on its sign. They span 7 kJ/mol, or 10% of ωB97M-V's.", "its_parts_kJ_per_mol": {"ωB97M-V electronic energy": 80.8, "spin–orbit shift": 0.0, "PBE0-D3(BJ) zero-point energy": -6.9, "heating to 298 K": -0.4}, "PBE0-D3(BJ)_entropy_at_298_K_J_per_mol_K": 135, "ωB97M-V_Gibbs_energy_at_1_bar_kJ_per_mol": {"298 K": 33, "500 K": 4, "700 K": -25}, "D3(BJ)_dispersion's_part_of_PBE0's_value_kJ_per_mol": 11.9}, "the_broken_bond_in_PBE0-D3(BJ)": {"ligand": "AsH3", "distances_Å": {"Sc–As": 2.804}, "bond_order": 0.44, "relaxed_force_constant_N_per_m": 57, "ligand's_intrinsic_charge_e": 0.21, "ligand's_Bader_charge_e": 0.11, "electronic_energy_to_part_the_unrelaxed_fragments_kJ_per_mol": 94, "their_relaxation_afterwards_kJ_per_mol": {"the rest": -2, "the ligand": -7}}, "ceilings_on_the_rate": {"method": "A rough ceiling, as no path was searched: the equilibrium constant, times the rate at which the two products would rejoin if every collision of hard spheres 5 Å across did so, and at most kT/h. A barrier to rejoining, a change of spin or the need to line up makes the real rate lower, perhaps by powers of ten. It's the forward rate alone, in the high-pressure limit, so a small molecule at a reactor's pressure can be far slower, and a surface far faster. The rates aren't checked against measurements, and an error of 10 kJ/mol changes one 8-fold at 300 °C. The methods share their entropies, whose error can be tenfold too, and isn't in the spread.", "200 °C": {"log10_of_the_rate_per_s": {"ωB97M-V": 8.9, "PBE0-D3(BJ)": 8.3, "r²SCAN-D4": 8.8, "ωB97M(2)": 8.1, "CCSD(T)": 8.1}, "spread_across_methods_in_powers_of_ten": 0.8, "in_ωB97M-V": {"set_by": "the products' parting", "ΔH_kJ_per_mol": 71, "log10_of_the_prefactor_of_exp(−ΔH/RT)_per_s": 16.7}}, "300 °C": {"log10_of_the_rate_per_s": {"ωB97M-V": 10.3, "PBE0-D3(BJ)": 9.8, "r²SCAN-D4": 10.2, "ωB97M(2)": 9.6, "CCSD(T)": 9.6}, "spread_across_methods_in_powers_of_ten": 0.7, "in_ωB97M-V": {"set_by": "the products' parting", "ΔH_kJ_per_mol": 69, "log10_of_the_prefactor_of_exp(−ΔH/RT)_per_s": 16.6}}, "400 °C": {"log10_of_the_rate_per_s": {"ωB97M-V": 11.3, "PBE0-D3(BJ)": 10.9, "r²SCAN-D4": 11.2, "ωB97M(2)": 10.7, "CCSD(T)": 10.7}, "spread_across_methods_in_powers_of_ten": 0.6, "in_ωB97M-V": {"set_by": "the products' parting", "ΔH_kJ_per_mol": 68, "log10_of_the_prefactor_of_exp(−ΔH/RT)_per_s": 16.6}}}, "species": [{"species": "ScCl3(AsH3)", "name": "(arsine)trichloroscandium", "formula": "H3AsCl3Sc", "spin": "singlet", "starts_relaxed": {"by the learned potential": 32, "by DFT, until clearly higher": 4}, "in_PBE0-D3(BJ)": {"bonds_to_the_centre": [{"ligand": "Cl", "count": 3, "distances_Å": {"Sc–Cl": 2.289}, "bond_order": 0.9, "relaxed_force_constant_N_per_m": 200, "ligand's_intrinsic_charge_e": -0.46}, {"ligand": "AsH3", "count": 1, "distances_Å": {"Sc–As": 2.804}, "bond_order": 0.44, "relaxed_force_constant_N_per_m": 57, "ligand's_intrinsic_charge_e": 0.21}], "angles_degrees": {"As–Sc–Cl": [95], "Cl–Sc–Cl": [119]}, "centre's_charge_e": {"intrinsic": 1.18, "Bader": 1.96}, "dipole_moment_D": 4.38, "highest_filled_level_eV": -8.78, "orbital_gap_eV": 6.71, "zero_point_energy_kJ_per_mol": 73.6, "entropy_at_298_K_J_per_mol_K": 418, "strongest_harmonic_infrared_bands_[cm⁻¹,km/mol]": [[211, 40], [460, 306], [896, 69], [2286, 37], [2306, 39]], "atoms_Å": "Sc 0.000 0.000 0.000; Cl 1.663 -0.962 -1.244; Cl -1.648 1.184 -1.061; Cl -0.347 -0.720 2.145; As 1.497 2.256 0.730; H 2.000 3.180 -0.340; H 2.786 2.076 1.475; H 0.880 3.289 1.625"}}, {"species": "ScCl3", "name": "scandium trichloride", "formula": "Cl3Sc", "spin": "singlet", "starts_relaxed": {"by the learned potential": 16, "by DFT, until clearly higher": 3}, "in_PBE0-D3(BJ)": {"bonds_to_the_centre": [{"ligand": "Cl", "count": 3, "distances_Å": {"Sc–Cl": 2.269}, "bond_order": 0.94, "relaxed_force_constant_N_per_m": 221, "ligand's_intrinsic_charge_e": -0.44}], "angles_degrees": {"Cl–Sc–Cl": [120]}, "centre's_charge_e": {"intrinsic": 1.32, "Bader": 2.01}, "dipole_moment_D": 0.01, "highest_filled_level_eV": -9.26, "orbital_gap_eV": 6.06, "zero_point_energy_kJ_per_mol": 9.4, "entropy_at_298_K_J_per_mol_K": 330, "strongest_harmonic_infrared_bands_[cm⁻¹,km/mol]": [[481, 384]], "atoms_Å": "Sc 0.000 0.000 0.000; Cl -1.474 -0.930 -1.454; Cl -0.661 0.530 2.105; Cl 2.135 0.407 -0.653"}}, {"species": "AsH3", "name": "arsine", "formula": "H3As", "smiles": "[AsH3]", "spin": "singlet"}], "run_times": ["search over shapes, conformers and spins, with the learned potential OrbMol-v2, 3 runs (4 to 8 atoms): 13 to 42 s each on 4 vCPUs (AMD EPYC).", "PBE0-D3(BJ) relaxations and vibrations, in the DFT code, 3 runs (4 to 8 atoms): 25 to 979 s each on 4 vCPUs (AMD EPYC).", "single points in four functionals, with PBE0's charges and bond orders, in the DFT code, 3 runs (4 to 8 atoms): 11 to 110 s each on 4 vCPUs (AMD EPYC).", "CCSD(T) in a triple-zeta basis, and MP2 in a quadruple-zeta one, in the DFT code (8 atoms): 67 s on 16 vCPUs (AMD EPYC).", "CCSD(T) in a triple-zeta basis, and MP2 in a quadruple-zeta one, in the DFT code (4 atoms): 23 s on 8 vCPUs (AMD EPYC).", "CCSD(T) in a triple-zeta basis, and MP2 in a quadruple-zeta one, in the DFT code (4 atoms): 5 s on 4 vCPUs (AMD EPYC).", "PBE0-D3(BJ) single points of the two unrelaxed fragments, in the DFT code (4 atoms): 9 s on 4 vCPUs (AMD EPYC)."]}